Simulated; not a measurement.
{"compound": "In(C14H26N3)(Me)2", "formula": "C16H32InN3", "g_per_mol": 381.3, "ligands_with_charges_guessed_from_their_bond_lengths": {"C14H26N3": "CC(C)(C)NCc1ccc(CNC(C)(C)C)[n-]1, bound by 2 N in the start", "Me": "[CH3-], bound by 1 C in the start"}, "crystal": "This packing is hypothetical. The start is the measured structure of Al(C14H26N3)(Me)2 (at 150 K, Huang et al., 2011, doi:10.1039/c1dt10442j; COD 7016220), with its Al replaced by In. A real crystal of the compound, if there is one, may pack or join in another way, which would probably make it less volatile. As it's used here, it's in P-1 and is made of molecules, with 2 C16H32InN3 in a primitive cell.", "method": "Plane-wave PAW DFT in VASP 6.6.1, at 520 eV, without spin–orbit coupling. rev-vdW-DF2 relaxed the crystal, with its cell and in its starting symmetry unless a mode at Γ proved clearly unstable, and the free molecule. r²SCAN-D4, r²SCAN+rVV10 and, in all but the dearest crystals, PBE0-D4 are single points on those structures. The compound is taken to stay this crystal and to evaporate whole: melting, other crystal forms, the loss of a ligand and decomposition weren't calculated, so a value doesn't show that it can be sublimed. Each molecule is in a cube that keeps it over 9 Å from its images, with a dipole correction. The crystal's k-mesh is 2×2×2 for its energies, in a primitive cell of 9.1×9.9×10.7 Å, and repeats over at least 10.5 Å for its relaxation. PBE0's exact exchange is cut off at 7 Å in both phases. No larger or smaller molecule was tried in the vapour. Its vibrations weren't calculated, so it has no vapour pressure, and the crystal's stability is untested.", "known_errors": ["In a check against measurements, rev-vdW-DF2 met our marks for enthalpies and temperatures, but missed our mark for changes between like compounds. They're mostly halides, carbonyls, cyclopentadienyls and β-diketonates, with no amide or alkoxide. Some vibrations, single points and gases' shapes were redone after its first scores.", "On 69 measured crystals the enthalpy's mean error was 13% in rev-vdW-DF2, 13% in r²SCAN-D4, 19% in r²SCAN+rVV10 and 11% in PBE0-D4, with biases of +8%, +3%, +17% and +3%. Part of that is the measurements', as two of one compound differ by 13% on average, in the 39 that have several. In rev-vdW-DF2 the change between 92 like pairs was off by 14 kJ/mol (81% of its mean size), with the right sign in 40 of the 53 changes of 10 kJ/mol or more.", "On 29, the kelvins at which a measured pressure is reached were off by 8%, 12%, 8% and 12%, in that order of methods, and the pressures by a mean 1.0, 1.6, 1.0 and 1.7 powers of ten. For the 16 metal-organics, hypothetical packings included, log10 of the calculated pressure over the measured one averaged +1.2, +1.9, +0.1 and +2.4, and 9 M(acac)3's entropies of sublimation were 12 to 20% too high, which r²SCAN+rVV10's high enthalpies offset.", "Hypothetical packings were off by 24% in 25 enthalpies and 15% in 6 temperatures, in rev-vdW-DF2. The worst temperature, ZrBr4's, was off by -44%.", "A second DFT program, our DFT code, repeated 44 early crystals' static energies on the same structures. It differed by a mean 1.5% in r²SCAN+rVV10, but was always lower in rev-vdW-DF2: by 4 to 7% for compounds with carbon, and by up to 18% for halides.", "In small crystals, 680 eV (six tested) or finer grids (five) moved the static energies by 0.6% at most. Another 3 Å on the least vacuum and the mesh's least repeat (eleven) moved them by up to 0.3%, or 2% in SbI3. A larger cell for the vibrations moved six crystals' entropies by up to 1.6%, and their lowest optical modes by up to 7%, but in 39 whose first cell had forces of over 0.04 eV/Å it moved the entropy by up to 6%, and in 17 of those a low mode by 10 to 58%. ", "For a random 30 early molecules of over 35 atoms, a longer search of the gas's shapes, from another seed, gained at most 0.6 kJ/mol (0.3% of the static energy). "], "spin": {"net_unpaired_electrons": "0", "about": "No other spin of the crystal's own molecule was calculated."}, "sublimation": [{"change": "In(C14H26N3)(Me)2, crystal → In(C14H26N3)(Me)2, gas", "static_energy_kJ_per_mol": {"rev-vdW-DF2": 144.6, "r²SCAN-D4": 133.6, "r²SCAN+rVV10": 149.4, "PBE0-D4": 131.1, "range": "18.3 kJ/mol, 13% of their mean size"}, "enthalpy_at_298_K_kJ_per_mol_guessed_as_2RT_less": {"rev-vdW-DF2": 139.7, "r²SCAN-D4": 128.7, "r²SCAN+rVV10": 144.5, "PBE0-D4": 126.1, "range": "18.4 kJ/mol, 14% of their mean size"}}], "parts_of_the_first_static_energy_kJ_per_mol": {"parting_the_rigid_molecules_in_rev-vdW-DF2": 153.3, "their_relaxing_in_the_gas_in_rev-vdW-DF2": -8.7, "the_D4_term_of_r²SCAN-D4": 77.6, "the_D4_term_of_PBE0-D4": 125.6}, "in_rev-vdW-DF2": {"mean_bonds_Å": {"relaxed_crystal": {"In–N": 2.386, "In–C": 2.182}, "gas": {"In–N": 2.401, "In–C": 2.177}}, "crystal": {"density_g_per_cm3": 1.392, "short_contacts_between_molecules_Å": {"C···H": 2.39, "H···H": 2.19, "C···C": 3.47, "In···C": 4.36}, "space_group": "P-1", "hall_symbol": "-P 1", "cell_Å_and_degrees": [9.124, 9.911, 10.678, 103.994, 94.189, 101.855], "fractional_sites": "In 0.5407 0.7526 0.3059; N 0.6999 0.6417 0.4568; N 0.5011 0.5241 0.2272; N 0.3494 0.6682 0.0927; C 0.5018 0.2939 0.2134; C 0.3872 0.2982 0.1169; C 0.5695 0.4355 0.2789; C 0.3900 0.4425 0.1300; C 0.7084 0.5000 0.3755; C 0.9676 0.7614 0.4590; C 0.8097 0.8654 0.6201; C 0.8939 0.6447 0.6367; C 0.1268 0.7538 0.1726; C 0.3279 0.9072 0.0891; C 0.1487 0.6990 0.9341; C 0.8430 0.7261 0.5423; C 0.2859 0.5125 0.0662; C 0.2372 0.7543 0.0714; C 0.7192 0.8855 0.2341; C 0.3989 0.8105 0.4566; H 0.5341 0.1993 0.2307; H 0.3089 0.2077 0.0491; H 0.6191 0.6256 0.5179; H 0.7263 0.4248 0.4335; H 0.8085 0.5174 0.3238; H 0.9299 0.8126 0.3859; H 0.0051 0.6662 0.4084; H 0.0672 0.8356 0.5219; H 0.7167 0.8432 0.6778; H 0.7792 0.9289 0.5548; H 0.9104 0.9302 0.6877; H 0.9191 0.5435 0.5842; H 0.8062 0.6214 0.6994; H 0.9978 0.7098 0.6997; H 0.1870 0.7930 0.2720; H 0.0547 0.6468 0.1620; H 0.0510 0.8245 0.1604; H 0.4111 0.9101 0.0194; H 0.3883 0.9522 0.1886; H 0.2520 0.9762 0.0726; H 0.0815 0.5887 0.9170; H 0.2258 0.7011 0.8596; H 0.0695 0.7666 0.9219; H 0.1768 0.4972 0.1055; H 0.2615 0.4602 0.9603; H 0.6694 0.9408 0.1701; H 0.7882 0.8193 0.1788; H 0.7921 0.9664 0.3162; H 0.4625 0.8274 0.5528; H 0.2976 0.7238 0.4438; H 0.3639 0.9094 0.4531; H 0.4289 0.6820 0.0299"}, "gas": {"In(C14H26N3)(Me)2": {"search": "The learned potential OrbMol-v2 relaxed 32 shaken starts, with any groups turned, and no other isomer tried. DFT relaxed the shape that it has in the crystal's start, and the potential's lowest. They ended within 0.3 kJ/mol.", "ligand_atoms_at_bonding_distance": "In has 2 C and 2 N", "dipole_D": 2.57, "structure_Å": "In -0.506 0.016 0.503; N -1.436 -0.982 -1.778; N 1.013 -0.032 -1.007; N 1.800 0.971 1.416; C 2.117 -0.507 -2.908; C 2.935 0.348 -2.113; C 0.945 -0.720 -2.186; C 2.213 0.621 -0.953; C -0.243 -1.600 -2.414; C -3.135 -1.910 -3.374; C -2.614 -3.089 -1.213; C -3.786 -0.880 -1.185; C 1.296 3.130 2.524; C 1.192 0.961 3.764; C 3.415 1.901 3.096; C -2.727 -1.724 -1.902; C 2.462 1.530 0.208; C 1.941 1.749 2.684; C -0.534 -1.798 1.705; C -1.651 1.867 0.466; H 2.365 -0.928 -3.881; H 3.921 0.730 -2.368; H -1.565 -0.061 -2.218; H -0.379 -1.778 -3.498; H -0.100 -2.588 -1.940; H -3.207 -0.936 -3.886; H -4.119 -2.399 -3.440; H -2.415 -2.536 -3.921; H -1.928 -3.764 -1.745; H -3.603 -3.572 -1.191; H -2.261 -2.976 -0.178; H -4.775 -1.357 -1.263; H -3.860 0.125 -1.633; H -3.540 -0.764 -0.119; H 0.259 3.039 2.167; H 1.852 3.766 1.820; H 1.284 3.645 3.496; H 0.123 0.871 3.515; H 1.279 1.467 4.738; H 1.607 -0.054 3.872; H 3.491 2.419 4.064; H 3.985 2.486 2.360; H 3.896 0.914 3.201; H 2.020 2.527 0.031; H 3.550 1.678 0.345; H 0.072 -1.666 2.613; H -0.109 -2.625 1.118; H -1.555 -2.066 2.011; H -2.558 1.744 -0.141; H -1.035 2.661 0.019; H -1.953 2.176 1.476; H 2.210 0.041 1.576"}}}, "doubts": ["In is larger than Al, and has few and small ligands here, so the real compound may well form bridges, and be far less volatile."], "run_times": ["r²SCAN single point on a molecule, to choose its spin, in VASP (52 atoms): 63 s on 16 vCPUs (AMD EPYC).", "rev-vdW-DF2 relaxation of a crystal and its cell in VASP (104 atoms): 742 s on 16 vCPUs (AMD EPYC).", "single points on a crystal, up to r²SCAN+rVV10, in VASP (104 atoms): 508 s on 16 vCPUs (AMD EPYC).", "single points on a crystal, up to PBE0, in VASP (104 atoms): 2,907 s on 16 vCPUs (AMD EPYC).", "rev-vdW-DF2 single point on a molecule in its crystal's shape, in VASP (52 atoms): 164 s on 16 vCPUs (AMD EPYC).", "a search of a molecule's shapes, with the learned potential OrbMol-v2 (52 atoms): 120 s on 8 vCPUs (Intel Xeon).", "rev-vdW-DF2 relaxation of a molecule in VASP, 2 runs (52 atoms): 861 to 1,223 s each on 16 vCPUs (AMD EPYC, Intel Xeon).", "single points on a molecule, up to r²SCAN+rVV10, in VASP (52 atoms): 345 s on 16 vCPUs (AMD EPYC).", "single points on a molecule, up to PBE0, in VASP (52 atoms): 542 s on 16 vCPUs (AMD EPYC)."]}